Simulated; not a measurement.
{"reaction": "[Ti(C₂H₃O₂)(OH)₃(H₂O)] + C₂H₄O₂ ⇌ [TiO(C₂H₃O₂)₂(H₂O)₂] + H₂O", "what": "Exchange of hydroxide, oxide or water for C₂H₄O₂, to give Ti(IV) with 2 × acetate, at a net charge of 0", "ligand": {"name": "acetate", "as_a_neutral_molecule": "C₂H₄O₂", "SMILES_without_its_movable_protons,_and_with_its_donors_numbered": "[O-:1]C(C)=[O:2]"}, "about": "An equilibrium in water at 25 °C and infinite dilution, of the sort that decides what wet etches, cleans and polishes dissolve and keep in solution. A complex here has one central atom, and is given in its lowest form found, with whatever number of bound waters that has. Ions and ligands are crossed to fill series, so many of these species would really precipitate, polymerise or react further, or form too slowly to be seen, and none of that is considered.", "series": ["Exchange of hydroxide, oxide or water for C₂H₄O₂, to give M(IV) with 2 × acetate, at a net charge of 0", "Exchange of hydroxide, oxide or water for L, with a charge of 0, to give Ti(IV) with 2 × L, at a net charge of 0", "Exchange of hydroxide, oxide or water for C₂H₄O₂, to give Ti(IV) with n × acetate, at a net charge of 0", "Exchange of hydroxide, oxide or water for C₂H₄O₂, to give Ti(IV) with 2 × acetate, at a net charge of q"], "method": {"solvent": "There are two models of the water, both inside a continuum. The fuller one gives each solute 12 explicit outer waters, beyond any that are bound to its centre. The other has no outer waters. The continuum has no hydrogen bonds, and hydrates small or highly charged ions too weakly, so without outer waters a reaction that neutralises charge is often too favourable by many powers of ten.", "structures": "The learned potential OrbMol-v2, with a cheap continuum and corrections from DFT, searched the number of bound waters, the donors, the protons' places, the shape and the conformation. The lowest forms were then relaxed in B3LYP-D4 by PySCF, in C-PCM water with SMD's radii, with def2-SVP on H to F, def2-TZVP on heavier atoms (less the main groups' f functions), and diffuse functions on N, chalcogens and halogens. They were ranked by their free energy in ωB97M-V, the main method, less 8 kJ/mol for each bound water, which is our estimate of its gain from outer waters. The lowest was given outer waters, as were any close second and any likely form with one or two more bound waters, which may last only among outer ones. The lowest of those was then taken, by that method and the potential's vibrations, or by DFT's own where those were in doubt. It's used in every method. The model with no outer waters uses the form from which that cluster was begun, which needn't be its own lowest. Except under its clusters, a species is described below as it is with no outer waters.", "outer_waters": "The learned potential searched about 250 arrangements of the outer waters on that form, and B3LYP-D4 relaxed the whole of the likeliest cluster in which the solute keeps its protons and ligands. Its vibrations are from one-sided differences of DFT's forces, less the potential's estimate of their anharmonic error. A solute X has the chemical potential of X(H₂O)₁₂, less that of (H₂O)₁₂ at a twelfth of the liquid's concentration. One minimum so stands for the liquid's many arrangements. Bound waters may come off as it relaxes, which leaves more than 12 outer ones, and those further ones are subtracted at water's own chemical potential. The solute's conformation isn't searched again among the waters, so it may keep an inner hydrogen bond that they would really open. A free ligand, or an ion with only water's ligands, usually has the mean of two or three independent searches. Any CCSD(T) value with outer waters is ωB97M-V's, plus what CCSD(T) changes in the reaction without them, in which each proton is for this counted as H₃O⁺ less H₂O. There is none if a species has another form among the waters.", "free_energies": "All methods share the terms for nuclear motion: a rigid rotor with B3LYP-D4's unscaled harmonic vibrations, from differences of its forces, with Grimme's free-rotor entropy for modes under about 100 cm⁻¹. Small imaginary wavenumbers, which waters' nearly free turns often give, count as real. The terms include the spin's multiplicity and the symmetry number, which for a complex and its clusters is that of its donors on the nearest ideal polyhedron, halved if it's chiral and its ligand isn't. A linear complex has the whole molecule's, if that is larger. Other forms, conformers and orbital degeneracy aren't counted. Solutes are at 1 mol/L, and water is the pure liquid.", "stand_ins": "So it searched again, with a closed-shell element standing in for the centre, for the outer waters of [Ti(C₂H₃O₂)(OH)₃(H₂O)], and for the outer waters of [TiO(C₂H₃O₂)₂(H₂O)₂]. DFT relaxed both results with the real element, and the second was taken if it was clearly lower or a new form.", "energies": "Final energies are single points by PySCF, in the def2-TZVPD basis with density fitting, in SMD's continuum of water at 25 °C, with SMD18's radii for Br and I and at least 2 Å for each metal. Elements past Kr have def2's scalar-relativistic core potentials, and there is no other relativity, no spin–orbit coupling and no counterpoise correction. The second continuum is C-PCM, with 1.2 times the van der Waals radii (1.32 Å for H, and at least 2.4 Å for metals) and no surface tensions. The values in a vacuum are on the same structures. There most ions with two or more negative charges don't bind their last electrons, which only the basis holds in. CCSD(T) is a composite estimate of its basis limit in a vacuum, with ωB97M-V's solvation energy added: Hartree–Fock in quadruple zeta, MP2's correlation extrapolated from triple and quadruple zeta (both by PySCF), and Psi4's DLPNO-CCSD(T) less its local MP2 in triple zeta, with its normal cut-offs, but for a tight one on pairs and looser ones on triples. The bases are jun-cc-pV(n+d)Z for H, B to F and Al to Cl, cc-pwCVnZ for the d block, and aug-cc-pwCVnZ less its highest diffuse shell for the heavier p block, with core potentials from Cu on. The d block's outer cores and the heavier p block's d shells are correlated, and other cores are frozen. On 14 small reactions of ours, the local approximation was 0.014 eV (0.6% of their mean size) from canonical CCSD(T) on average, and at most 0.04 eV (3%), and bound every complex a little too weakly. The local approximation can err more for a metal's oxo ions than for other species. On seven such reactions it was within 0.04 eV of canonical CCSD(T) for four, and off by 1.0, 2.2 and 2.3 powers of ten for the rest, the last being for HMnO₄'s pKa with no outer waters, which it puts at −2.0 against the canonical −4.3 (about 50% off).", "water": "With outer waters, a water molecule's chemical potential is the step from (H₂O)₁₂ to (H₂O)₁₃, by the means of about 16 searches of each. Without them, it's that of one molecule in the continuum, at 55.34 mol/L.", "properties": "Charges, spins and Wiberg's bond orders are of ωB97M-V's orbitals in SMD, in intrinsic atomic orbitals that are built on the free atoms' Hartree–Fock orbitals. The frontier levels are that calculation's too, where the lowest empty one is often a diffuse state, and the dipole is about the centre of mass.", "tests": "Of 464 species that were searched again with twice the starts, 13 came out over 14 kJ/mol lower with outer waters, which is 2.5 powers of ten in a constant, and 13 as much higher. The largest fall was 25 kJ/mol. Of 925 searches of outer waters on ions that had several, 1 ended over 25 kJ/mol above their middle one, or the lower of two. Such a stray is left out, but wouldn't be noticed in a complex with a ligand, which nearly always has only one. In 189 reactions with no outer waters, ωB97M-V/def2-QZVPPD was 2.9 kJ/mol from the main method on average (4.2% of their free energies' mean size). In 189 reactions with no outer waters, ωB97M-V by Psi4 was 0.9 kJ/mol from the main method on average (1.3% of their free energies' mean size).", "runs": "The runs below include those on rival forms, whose warnings needn't apply to the forms that are used."}, "results": [{"model": "with 12 outer waters", "equation": "[Ti(C₂H₃O₂)(OH)₃(H₂O)] + C₂H₄O₂ ⇌ [TiO(C₂H₃O₂)₂(H₂O)₂] + H₂O", "known_error": "We found too few measured constants of this sort to check it. As a rough guide, this is the check of our binding constants. Against 553 binding constants that were measured, or follow from measured constants, ωB97M-V's values with 12 outer waters were 2.5 powers of ten off on average (50% of their mean size), with a mean error of +1.8.", "scatter": "Independent searches of one solute's outer waters scatter by about 6 kJ/mol, which here is a standard deviation of about 1.5 in the value.", "log₁₀ K of exchange": {"ωB97M-V": 3.5, "PBE0-D3(BJ)": 1.0, "r²SCAN-D4": 1.6}}, {"model": "with no outer waters", "equation": "[Ti(C₂H₃O₂)(OH)₃(H₂O)] + C₂H₄O₂ ⇌ [TiO(C₂H₃O₂)₂(H₂O)₂] + H₂O", "known_error": "We found too few measured constants of this sort to check it. As a rough guide, this is the check of our binding constants. Against 553 binding constants that were measured, or follow from measured constants, ωB97M-V's values with no outer waters were 9.3 powers of ten off on average (185% of their mean size), with a mean error of +9.3.", "log₁₀ K of exchange": {"ωB97M-V": 1.7, "PBE0-D3(BJ)": 0.5, "r²SCAN-D4": 1.0, "LC-ωPBE-D3(BJ)": 2.2}, "in_another_continuum": {"ωB97M-V in C-PCM": 0.4}}], "free_energy's_parts_kJ_per_mol": {"ωB97M-V energy in a vacuum": 7.7, "ωB97M-V SMD solvation": -42.2, "B3LYP-D4 nuclear motion, with spin and symmetry": 24.7, "total with no outer waters": -9.8, "ωB97M-V change to the model with outer waters": -10.0, "total with 12 outer waters": -19.8}, "species": [{"species": "[Ti(C₂H₃O₂)(OH)₃(H₂O)]", "spin": "singlet", "coordination_number": 6, "shape": "distorted octahedral", "opposite_each_other": ["H₂O and OH", "OH and carboxyl O of C₂H₃O₂"], "bonds_to_the_centre": [{"donor": "carboxyl O of C₂H₃O₂", "B3LYP-D4_lengths_Å": [2.111, 2.189], "ωB97M-V_bond_orders": [0.38, 0.3]}, {"donor": "OH", "B3LYP-D4_lengths_Å": [1.827, 1.828, 1.831], "ωB97M-V_bond_orders": [1.0, 0.97, 0.98]}, {"donor": "H₂O", "B3LYP-D4_lengths_Å": [2.266], "ωB97M-V_bond_orders": [0.23]}], "ωB97M-V_charges_e": {"Ti": 1.49, "C₂H₃O₂": -0.54, "OH, on average": -0.37, "H₂O": 0.14}, "most_positive_proton": {"on": "O", "ωB97M-V_charge_e": 0.434, "B3LYP-D4_bond_length_Å": 0.971}, "ωB97M-V_levels_eV": {"highest filled": -11.03, "lowest empty": 0.478}, "ωB97M-V_dipole_D": 7.56, "ωB97M-V_SMD_solvation_energy_kJ_per_mol": -110.3, "CCSD_T1_diagnostic": 0.0225, "B3LYP-D4_zero_point_energy_kJ_per_mol": 296.7, "symmetry_number": 1, "searched": {"relaxations by the learned potential": 528, "constitutions ranked by DFT": 73, "forms that DFT began to relax": 12}, "other_forms": [{"form": "[Ti(C₂H₃O₂)(OH)₃(H₂O)₂]", "spin": "singlet", "shape": "octahedral", "donors": {"carboxyl O of C₂H₃O₂": 1, "OH": 3, "H₂O": 2}, "free_energy_above_it_with_no_outer_waters_kJ_per_mol": {"ωB97M-V": 16.0, "PBE0-D3(BJ)": 13.6, "r²SCAN-D4": 12.3, "LC-ωPBE-D3(BJ)": 17.8}}, {"form": "[Ti(C₂H₃O₂)(OH)₃]", "spin": "singlet", "shape": "trigonal bipyramidal", "donors": {"carboxyl O of C₂H₃O₂": 2, "OH": 3}, "free_energy_above_it_with_no_outer_waters_kJ_per_mol": {"ωB97M-V": 5.8, "PBE0-D3(BJ)": -0.2, "r²SCAN-D4": 6.6, "LC-ωPBE-D3(BJ)": 1.0}}], "forms_compared_with_outer_waters": {"about": "Each is from its own search, and as DFT left it. Their free energies are by ωB97M-V and the learned potential's vibrations, and are unsure by about 10 kJ/mol. ", "forms": [{"form": "[Ti(C₂H₃O₂)(OH)₃(H₂O)]", "spin": "singlet", "shape": "octahedral", "donors": {"carboxyl O of C₂H₃O₂": 2, "OH": 3, "H₂O": 1}, "free_energy_kJ_per_mol": 0}, {"form": "[Ti(C₂H₃O₂)(OH)₃(H₂O)₂]", "spin": "singlet", "shape": "octahedral", "donors": {"carboxyl O of C₂H₃O₂": 1, "OH": 3, "H₂O": 2}, "free_energy_kJ_per_mol": 6}]}, "its_clusters_with_outer_waters": [{"hydrogen_bonds_given_to_the_outer_waters": 5, "hydrogen_bonds_taken_from_them": 5, "ωB97M-V_charge_on_them_e": 0.14, "B3LYP-D4_bonds_to_the_centre_Å": {"carboxyl O of C₂H₃O₂": [2.143, 2.28], "OH": [1.798, 1.821, 1.865], "H₂O": [2.149]}, "ωB97M-V_chemical_potential_less_that_with_no_outer_waters_kJ_per_mol": -4.2}]}, {"species": "C₂H₄O₂", "spin": "singlet", "the_ligands'_movable_protons_are_on": {"carboxyl O": 1}, "most_positive_proton": {"on": "O", "ωB97M-V_charge_e": 0.427, "B3LYP-D4_bond_length_Å": 0.976}, "ωB97M-V_most_negative_donor's_charge_e": -0.61, "ωB97M-V_levels_eV": {"highest filled": -10.77, "lowest empty": 0.988}, "ωB97M-V_dipole_D": 2.73, "ωB97M-V_SMD_solvation_energy_kJ_per_mol": -27.4, "CCSD_T1_diagnostic": 0.0145, "B3LYP-D4_zero_point_energy_kJ_per_mol": 159.4, "symmetry_number": 1, "searched": {"relaxations by the learned potential": 132, "constitutions ranked by DFT": 1, "forms that DFT began to relax": 3}, "its_clusters_with_outer_waters": [{"hydrogen_bonds_given_to_the_outer_waters": 1, "hydrogen_bonds_taken_from_them": 2, "ωB97M-V_charge_on_them_e": 0.03, "ωB97M-V_chemical_potential_less_that_with_no_outer_waters_kJ_per_mol": 9.3}, {"hydrogen_bonds_given_to_the_outer_waters": 1, "hydrogen_bonds_taken_from_them": 3, "ωB97M-V_charge_on_them_e": -0.03, "ωB97M-V_chemical_potential_less_that_with_no_outer_waters_kJ_per_mol": 13.1}, {"hydrogen_bonds_given_to_the_outer_waters": 1, "hydrogen_bonds_taken_from_them": 2, "ωB97M-V_charge_on_them_e": 0.03, "ωB97M-V_chemical_potential_less_that_with_no_outer_waters_kJ_per_mol": 9.5}]}, {"species": "[TiO(C₂H₃O₂)₂(H₂O)₂]", "spin": "singlet", "coordination_number": 7, "shape": "distorted pentagonal bipyramidal", "opposite_each_other": ["H₂O and O"], "bonds_to_the_centre": [{"donor": "carboxyl O of C₂H₃O₂", "B3LYP-D4_lengths_Å": [2.127, 2.131, 2.139, 2.142], "ωB97M-V_bond_orders": [0.37, 0.37, 0.36, 0.36]}, {"donor": "O", "B3LYP-D4_lengths_Å": [1.639], "ωB97M-V_bond_orders": [1.98]}, {"donor": "H₂O", "B3LYP-D4_lengths_Å": [2.152, 2.372], "ωB97M-V_bond_orders": [0.31, 0.16]}], "ωB97M-V_charges_e": {"Ti": 1.39, "C₂H₃O₂, on average": -0.51, "O": -0.65, "H₂O, on average": 0.14}, "most_positive_proton": {"on": "O", "ωB97M-V_charge_e": 0.438, "B3LYP-D4_bond_length_Å": 0.972}, "ωB97M-V_levels_eV": {"highest filled": -10.967, "lowest empty": 0.659}, "ωB97M-V_dipole_D": 12.57, "ωB97M-V_SMD_solvation_energy_kJ_per_mol": -149.1, "CCSD_T1_diagnostic": 0.0227, "B3LYP-D4_zero_point_energy_kJ_per_mol": 404.5, "symmetry_number": 1, "searched": {"relaxations by the learned potential": 220, "constitutions ranked by DFT": 32, "forms that DFT began to relax": 9}, "other_forms": [{"form": "[Ti(C₂H₃O₂)(C₂H₄O₂)(OH)₃]", "spin": "singlet", "shape": "octahedral", "donors": {"carboxyl O of C₂H₄O₂": 1, "carboxyl O of C₂H₃O₂": 2, "OH": 3}, "the_ligands'_movable_protons_are_on": {"carboxyl O": 1}, "free_energy_above_it_with_no_outer_waters_kJ_per_mol": {"ωB97M-V": 10.2, "PBE0-D3(BJ)": -0.2, "r²SCAN-D4": 2.0, "LC-ωPBE-D3(BJ)": 10.9}}, {"form": "[Ti(C₂H₃O₂)₂(OH)₂]", "spin": "singlet", "shape": "octahedral", "donors": {"carboxyl O of C₂H₃O₂": 4, "OH": 2}, "free_energy_above_it_with_no_outer_waters_kJ_per_mol": {"ωB97M-V": 5.7, "PBE0-D3(BJ)": -2.9, "r²SCAN-D4": 0.5, "LC-ωPBE-D3(BJ)": 5.3}}], "B3LYP-D4_harmonic_wavenumbers_cm⁻¹": "2 44 53 62 80 92 95 131 145 154 162 191 210 211 230 233 241 254 313 360 365 370 453 481 492 494 612 616 628 701 712 958 973 988 1011 1012 1049 1052 1346 1349 1385 1391 1417 1417 1509 1515 1522 1530 1570 1592 3046 3048 3132 3134 3175 3175 3736 3761 3812 3836", "B3LYP-D4_atoms_Å": "Ti 0.000 0.000 0.000; O 1.767 1.116 -0.418; C 1.875 1.481 0.796; C 2.977 2.368 1.271; O 0.969 1.058 1.587; H 3.407 1.959 2.197; H 3.750 2.482 0.502; H 2.547 3.354 1.511; O -0.084 0.041 -2.125; C -1.286 -0.378 -2.132; C -2.018 -0.663 -3.399; O -1.814 -0.567 -0.988; H -1.664 -0.005 -4.204; H -3.101 -0.561 -3.253; H -1.802 -1.706 -3.686; O 0.677 -1.480 0.199; O -0.997 2.136 -0.261; O -1.410 -0.154 1.619; H -0.944 2.709 0.521; H -1.939 2.116 -0.493; H -2.346 -0.122 1.358; H -1.301 0.502 2.328", "forms_compared_with_outer_waters": {"about": "Each is from its own search, and as DFT left it. Their free energies are by ωB97M-V and the learned potential's vibrations, and are unsure by about 10 kJ/mol. ", "forms": [{"form": "[TiO(C₂H₃O₂)₂(H₂O)₂]", "spin": "singlet", "shape": "pentagonal bipyramidal", "donors": {"carboxyl O of C₂H₃O₂": 4, "O": 1, "H₂O": 2}, "free_energy_kJ_per_mol": 0}, {"form": "[Ti(C₂H₃O₂)(C₂H₄O₂)(OH)₃]", "spin": "singlet", "shape": "octahedral", "donors": {"carboxyl O of C₂H₄O₂": 1, "carboxyl O of C₂H₃O₂": 2, "OH": 3}, "the_ligands'_movable_protons_are_on": {"carboxyl O": 1}, "free_energy_kJ_per_mol": 24}]}, "its_clusters_with_outer_waters": [{"hydrogen_bonds_given_to_the_outer_waters": 4, "hydrogen_bonds_taken_from_them": 6, "ωB97M-V_charge_on_them_e": 0.02, "B3LYP-D4_bonds_to_the_centre_Å": {"carboxyl O of C₂H₃O₂": [2.142, 2.15, 2.158, 2.183], "O": [1.658], "H₂O": [2.065, 2.263]}, "ωB97M-V_chemical_potential_less_that_with_no_outer_waters_kJ_per_mol": -12.5}], "the_first_cluster's_B3LYP-D4_atoms_Å": "Ti 0.000 0.000 0.000; O 1.984 0.675 -0.478; C 2.136 1.199 0.667; C 3.400 1.855 1.103; O 1.127 1.110 1.444; H 3.866 1.224 1.876; H 4.092 1.978 0.261; H 3.170 2.826 1.564; O 0.130 -0.390 -2.119; C -1.105 -0.667 -2.220; C -1.748 -1.053 -3.507; O -1.774 -0.570 -1.138; H -0.996 -1.283 -4.272; H -2.368 -0.206 -3.844; H -2.417 -1.910 -3.344; O 0.410 -1.518 0.526; O -0.596 2.075 -0.678; O -1.479 0.321 1.404; H -0.333 2.830 -0.104; H -1.576 2.150 -0.801; H -1.582 -0.315 2.163; H -1.575 1.240 1.783; O -3.298 1.888 -1.004; H -3.690 2.034 -0.109; H -3.126 0.930 -1.055; O -1.760 -1.440 3.400; H -1.666 -2.255 2.830; H -2.650 -1.478 3.783; O 1.589 4.431 3.173; H 1.291 3.631 3.659; H 1.329 5.177 3.734; O 2.044 -0.613 -4.140; H 1.356 -0.515 -3.447; H 2.050 0.240 -4.599; O -4.283 2.434 1.529; H -4.750 1.683 1.925; H -3.448 2.512 2.039; O -3.384 -2.649 -0.207; H -4.167 -2.277 0.226; H -2.907 -1.873 -0.574; O -1.717 2.718 2.572; H -1.243 3.338 1.970; H -1.041 2.492 3.255; O -1.356 -3.365 1.576; H -2.125 -3.209 0.979; H -0.646 -2.812 1.174; O 2.065 -1.822 2.824; H 1.499 -1.713 2.032; H 1.547 -1.420 3.552; O -0.030 4.226 0.968; H -0.271 5.109 0.652; H 0.611 4.364 1.712; O 0.558 1.960 3.954; H 0.515 1.132 4.481; H 0.846 1.647 3.064; O 0.416 -0.663 4.853; H -0.420 -0.989 4.438; H 0.441 -1.053 5.740"}], "run_times": ["a search by a learned potential (OrbMol-v2, with a cheap continuum), with single points by B3LYP-D4 in C-PCM water in PySCF, 3 runs (3 to 20 atoms): 18 to 324 s each on 8 vCPUs (AMD EPYC).", "relaxation of the likeliest forms by B3LYP-D4 in C-PCM water, in PySCF, 4 runs (17 to 25 atoms): 81 to 659 s each on 8 vCPUs (AMD EPYC).", "a search by a learned potential (OrbMol-v2, with a cheap continuum), with single points and forces by B3LYP-D4 in C-PCM water in PySCF, 2 runs (20 to 23 atoms): 620 to 850 s each on 8 vCPUs (AMD EPYC, Intel Xeon).", "relaxation of the likeliest forms by B3LYP-D4 in C-PCM water, in PySCF, 2 runs (3 to 8 atoms): 17 to 38 s each on 4 vCPUs (AMD EPYC).", "vibrations by B3LYP-D4 in C-PCM water, in PySCF, 2 runs (3 to 8 atoms): 5 to 56 s each on 4 vCPUs (AMD EPYC).", "def2-TZVPD single points in PySCF, in four functionals in SMD water, and in ωB97M-V also in C-PCM and a vacuum, 13 runs (3 to 22 atoms): 11 to 1,080 s each on 4 vCPUs (AMD EPYC).", "vibrations by B3LYP-D4 in C-PCM water, in PySCF, 6 runs (14 to 22 atoms): 168 to 578 s each on 16 vCPUs (AMD EPYC, Intel Xeon).", "a search for forms with more bound waters by a learned potential (OrbMol-v2, with a cheap continuum), with single points by B3LYP-D4 in C-PCM water in PySCF (23 atoms): 75 s on 8 vCPUs (AMD EPYC).", "a search of outer waters by a learned potential (OrbMol-v2, with a cheap continuum), 7 runs (44 to 58 atoms): 580 to 1,464 s each on 32 vCPUs (AMD EPYC).", "relaxation with outer waters by B3LYP-D4 in C-PCM water, in PySCF, 11 runs (44 to 58 atoms): 288 to 1,916 s each on 16 vCPUs (AMD EPYC, Intel Xeon).", "a search of outer waters by a learned potential (OrbMol-v2, with a cheap continuum), with a closed-shell stand-in for the centre, 4 runs (53 to 58 atoms): 1,479 to 1,660 s each on 32 vCPUs (AMD EPYC, Intel Xeon).", "def2-TZVPD single points in PySCF, in three functionals in SMD water (53 atoms): 1,217 s on 16 vCPUs (AMD EPYC).", "def2-TZVPD single points in PySCF, in three functionals in SMD water, 3 runs (56 to 58 atoms): 848 to 1,198 s each on 32 vCPUs (AMD EPYC, Intel Xeon).", "vibrations with outer waters by B3LYP-D4 in C-PCM water, in PySCF, 8 runs (44 to 58 atoms): 1,165 to 3,068 s each on 32 vCPUs (AMD EPYC, Intel Xeon).", "def2-TZVPD single points in PySCF, in three functionals in SMD water, 3 runs (44 atoms): 1,020 to 1,484 s each on 8 vCPUs (AMD EPYC, Intel Xeon).", "a search by a learned potential (OrbMol-v2, with a cheap continuum), with single points and forces by B3LYP-D4 in C-PCM water in PySCF (28 atoms): 581 s on 16 vCPUs (AMD EPYC).", "def2-TZVPD single points in PySCF, in four functionals in SMD water, and in ωB97M-V also in C-PCM and a vacuum (25 atoms): 760 s on 8 vCPUs (AMD EPYC)."]}